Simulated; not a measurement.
{"formula": "AgAuSn4", "space_group": "P2/m", "property": "Bader charges", "method": {"name": "r²SCAN, with Bader's analysis of the density", "program": "our DFT code", "known_error": "In our tests on over 100 crystals, our DFT code's and VASP's mean charges of an element differed by 0.01 e in the median, and by about 0.3 e at most, in perchlorates, where our DFT code's match a calculation with all the electrons."}, "notes": ["A Bader charge is not an oxidation state: in a salt it's usually smaller, and in an alloy it also counts how the atoms share the space.", "Our own script averages the atoms' charges, and gives any maximum of the density on a bond between two like atoms of a non-metal or metalloid to those atoms.", "Electrons between the atoms, as in an electride, count as an atom's unless the density has a maximum there.", "The values leave out spin–orbit coupling.", "The remaining notes are on the crystal's structure and ground state.", "r²SCAN puts grey tin, the reference for Sn, about 0.1 eV per atom too far below white tin, the metal (against the real difference in Mehl et al., arXiv:2010.07168). So a metal's formation energy can be about 0.1 eV too high for each Sn atom, as our fit to measured intermetallics also finds, with a wide scatter. That changes its energy above the hull only where elemental Sn is a competing phase."], "values": {"mean_charges_e": {"Ag": -0.39, "Au": -0.94, "Sn": 0.33}, "mean_basin_volumes_Å3": {"Ag": 21.6, "Au": 25.5, "Sn": 26.3}}, "structure": {"cell": {"a": 4.777, "b": 4.69, "c": 6.818, "beta": 94.22}, "sites": [["Ag", "1a", 0, 0, 0], ["Au", "1h", 0.5, 0.5, 0.5], ["Sn", "2m", 0.482, 0, 0.7513], ["Sn", "2n", 0.0153, 0.5, 0.744]], "relaxed_in": "r²SCAN", "starting_structure": "a calculated one from the Alexandria database"}, "ground_state": {"method": "r²SCAN", "program": "our DFT code", "energy_above_hull_meV_per_atom": 96, "magnetic_order": "none"}, "notes_on_the_results": {"notes": ["The remaining notes are on the crystal's structure and ground state.", "The crystal's relaxation began in space group P-1 with 6 atoms in the primitive cell, and ended within 0.03 Å of the higher symmetry of space group P2/m."]}, "run_times": {"this_property": ["Our DFT code, r²SCAN single point with Bader charges (6 atoms, 594 k-points): 28 s on 4 vCPUs (AMD EPYC)."]}}